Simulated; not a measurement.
{"formula": "HfZr3Pd4", "space_group": "Pm", "property": "relaxed structure and formation energy", "method": {"name": "r²SCAN", "program": "dft", "known_error": "On alloys and other crystals with few anions or none in our tests, it missed measured formation enthalpies by 0.05 eV per atom and volumes by 1.5% on average. Its competing phases and elements may have used any of our builds. Put on one zero, their energies agreed within 0.13 meV per atom in nine of ten, but about one magnetic run in fifty ended in another state."}, "notes": ["A learned potential took the relaxation's first steps, and DFT finished it. No distortion of lower symmetry was looked for, except any that an order of spins or orbitals brings, so the crystal may be unstable against one.", "The values with spin–orbit coupling rest on a further run, with no atom moved. All the others leave it out.", "The hull is built from a list of measured and predicted phases of these elements, in the same method. Most of those were relaxed by a learned potential and then loosely by DFT, which in a few left the potential's cell as it was.", "In our tests the cohesive energies of 22 transition metals missed by 0.4 eV per atom on average, and a compound carries its elements' errors in proportion.", "The states at the Fermi level are averaged over about 0.1 eV.", "A label such as Zr1 counts that element's sites, in the structure's order.", "The formation energy is relative to hcp Hf, ω-Zr (lower in r²SCAN than its usual form) and fcc Pd (ferromagnetic in r²SCAN, unlike the real metal; the moments lower that metal by about 10 meV per Pd atom).", "Our list of phases has no other structure of this formula, so none was compared."], "values": {"formation_energy_eV_per_atom": -0.667, "energy_above_hull_meV_per_atom": 14, "cohesive_energy_eV_per_atom": 5.65, "band_gap_eV": 0.0, "states_at_fermi_level_per_eV_per_atom": 0.76, "unenhanced_sommerfeld_coefficient_mJ_per_K2_per_mol_of_atoms": 1.79, "density_g_per_cm3": 9.65, "volume_Å3_per_atom": 18.88, "magnetic_order": "none", "formation_energy_with_spin_orbit_eV_per_atom": -0.668, "band_gap_with_spin_orbit_eV": 0.0, "states_at_fermi_level_with_spin_orbit_per_eV_per_atom": 0.74, "dimensions_of_bonding": 3, "is_polar": true, "nearest_neighbours_Å": {"Zr–Pd": 2.76, "Hf–Pd": 2.79}, "neighbours": {"Hf": "7 Pd at 2.79 to 2.87 Å and 8 Zr at 3.32 to 3.65 Å", "Zr1 and Zr3": "7 Pd at 2.78 to 2.90 Å, 2 Hf at 3.32 to 3.52 Å and 6 Zr at 3.32 to 3.64 Å", "Zr2": "7 Pd at 2.76 to 2.88 Å, 4 Zr (1 at 3.32, 1 at 3.40 and 2 at 3.52 Å) and 4 Hf (2 at 3.57 and 2 at 3.65 Å)", "Pd1": "2 Hf at 2.79 and 2.87 Å, 5 Zr (4 at 2.82 and 1 at 2.86 Å) and 4 Pd (2 at 2.84, 1 at 3.30 and 1 at 3.35 Å)", "Pd2": "6 Zr at 2.78 to 2.89 Å, 1 Hf at 2.81 Å and 4 Pd (2 at 2.84, 1 at 3.30 and 1 at 3.35 Å)", "Pd3 and Pd4": "5 Zr at 2.76 to 2.90 Å, 2 Hf at 2.80 Å and 3 Pd (2 at 2.84 and 1 at 3.21 Å)"}, "lowest_mixture_of_other_formulas": [{"formula": "ZrPd", "space_group": "Cmcm", "share_of_atoms": 0.75, "formation_energy_eV_per_atom": -0.68, "structure_is_from": "the Materials Project"}, {"formula": "HfPd", "space_group": "Cmcm", "share_of_atoms": 0.25, "formation_energy_eV_per_atom": -0.684, "structure_is_from": "the Materials Project"}], "energy_above_that_mixture_meV_per_atom": 14}, "structure": {"cell": {"a": 5.404, "b": 4.419, "c": 6.327, "beta": 91.23}, "sites": [["Hf", "1a", 0, 0, 0], ["Zr", "1a", 0.2088, 0, 0.4975], ["Zr", "1b", 0.5057, 0.5, 0.8549], ["Zr", "1b", 0.7137, 0.5, 0.3522], ["Pd", "1a", 0.5113, 0, 0.1316], ["Pd", "1a", 0.7017, 0, 0.6314], ["Pd", "1b", 0.014, 0.5, 0.7282], ["Pd", "1b", 0.1984, 0.5, 0.2147]], "relaxed_in": "r²SCAN", "before_relaxation": {"source": "a guess, made by putting other elements into another crystal's structure, and relaxing or resizing it with learned potentials", "space_group": "Pm", "cell": {"a": 5.371, "b": 4.482, "c": 6.296, "beta": 90.49}, "sites": [["Hf", "1a", 0, 0, 0], ["Zr", "1a", 0.2146, 0, 0.5003], ["Zr", "1b", 0.5022, 0.5, 0.8554], ["Zr", "1b", 0.7179, 0.5, 0.354], ["Pd", "1a", 0.5139, 0, 0.1325], ["Pd", "1a", 0.7034, 0, 0.6363], ["Pd", "1b", 0.0131, 0.5, 0.7261], ["Pd", "1b", 0.2008, 0.5, 0.2152]]}}, "notes_on_the_results": {"notes": ["The relaxed crystal is itself among the listed phases, one built by analogy with a form of HfZr₃Si₄.", "No lower state came from starting with parallel or opposed spins."]}, "run_times": {"relaxation_and_ground_state": ["The learned potential PET-MAD, first guess at the structure, which DFT may not use (8 atoms): 23 s on 4 vCPUs (AMD EPYC).", "r²SCAN single point, 9 runs (8 atoms): from 20 s (224 k-points, light settings) to 46 s (224 k-points, spin-polarised, light settings) on 4 vCPUs (AMD EPYC), summing to 5.1 min.", "r²SCAN single point, 3 runs: from 15 s (8 atoms, 576 k-points) to 30 s (16 atoms, 112 k-points, spin-polarised, light settings) on 16 vCPUs (AMD EPYC), summing to 67 s.", "r²SCAN relaxation (8 atoms, 240 k-points, 7 steps): 23 s on 16 vCPUs (AMD EPYC).", "r²SCAN single point with band energies (8 atoms, 300 k-points, bands at 420 k-points): 21 s on 16 vCPUs (AMD EPYC).", "r²SCAN single point with density of states (8 atoms, 160 k-points, 1,280-point k-mesh for the density of states): 15 s on 16 vCPUs (AMD EPYC).", "r²SCAN+SOC single point with density of states (8 atoms, 160 k-points, 1,280-point k-mesh for the density of states): 60 s on 16 vCPUs (AMD EPYC).", "Together these used 71 vCPU-minutes."]}}